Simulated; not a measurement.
{"material": "amorphous SiO₂/largely crystalline HfO₂ with an oxide layer of 50% Ag and 50% Sr, at 10.9×10¹⁴ cations/cm²", "family": "thinner and thicker dipole layers between amorphous silica and largely crystalline hafnia", "design": {"dopant": "Ag", "codopant": "Sr", "share": 50, "cations": 12}, "added_cations_1e14_per_cm2": {"Ag": 5.44, "Sr": 5.44}, "method": "Learned potentials made this structure. NEP89 quenched the two films, and PET-MAD relaxed them, and then, with every mass set to 25 u, melted the middle of the stack at 5000 K, held it at 3200 K for 4.5 ps, cooled it to 1400 K in 9 ps and then to 100 K, and relaxed it. r²SCAN at 500 eV (PAW, Γ point, dipole correction) then relaxed it for up to 12 steps, towards 0.12 eV/Å. Atoms tagged 0 stayed where the potentials put them, and those tagged 2 moved as one body. The undoped stacks' and crystalline oxides' values were calculated beforehand in the DFT code, with the same PAW files. A threshold shift is the vacuum step of a blank, which is the same stack with a layer of HfO₂, less this stack's. The blank's layer has as many cations as this one. What HSE06 adds to the blank is taken from a blank with eight. No cell was tested for whether bonds still join the silica to the hafnia.", "check_against_measurements": "At this dose the method failed its check. With La, Al and Y, mean shifts from the blank were 0.37 V off, where predicting no shift gives 0.29, though the three came out in the measured order. From the stack with no layer, which wasn't the check's zero, they were 0.20 V off. The measured values were interpolated or scaled from other doses, and the other elements and quantities are unchecked at this one. No measured shift was compared for Ag. Measured with Sr alone, in other stacks: the most negative of five caps of unknown dose (Kirsch et al., Applied Physics Letters, 2008), whose shifts were 0.25 to 0.6 V in size (Sivasubramani et al., VLSI Symposium 2007).", "limits": "There is no silicon channel, gate metal or fixed charge, and the layer was put at the interface by hand. The potentials have no explicit long-range electrostatics. PET-MAD's energies favour large dipoles more than r²SCAN's do, so it probably exaggerates differences between layers. The slab's free faces can set its gap. The melt's height is fixed by an assumed volume for each oxide, which the added thickness mostly repeats.", "note": "This is one small glass. Its step scatters from glass to glass by 0.6 to 1.2 V, depending on the layer, so only the mean of many is a prediction. A state's shares are as the DFT code divides it among the atoms, and another division would give other shares.", "zero_of_the_shifts": "The blank only adds HfO₂ to HfO₂, which should shift nothing, yet its vacuum step lies 0.41 ± 0.05 V from that of the stack with no layer, for an unknown cause. So the zero of these shifts is unsure by about that much, and those from the blank were mostly more negative than the measured ones.", "threshold_shift_of_all_cells_V": {"mean": -1.502, "standard_error": 0.084, "cells": 121, "mean_from_the_stack_with_no_layer": -1.075}, "r2SCAN": {"vacuum_step_hafnia_less_silica_eV": -0.382, "slab_gap_eV": 2.607, "highest_filled_state_shares": {"O": 0.39, "Si": 0.02, "Hf": 0.0, "Sr": 0.01, "Ag": 0.58}, "lowest_empty_state_shares": {"O": 0.39, "Si": 0.03, "Hf": 0.02, "Sr": 0.08, "Ag": 0.49}, "threshold_shift_V": -0.63, "largest_force_left_eV_per_angstrom": 0.083, "dopants": {"Ag": {"effective_coordination_number": 2.45, "oxygen_bond_angstrom": 2.183, "share_of_its_oxygens_on_Si": 0.64, "share_of_its_oxygens_on_Hf": 0.36}, "Sr": {"effective_coordination_number": 5.12, "oxygen_bond_angstrom": 2.51, "share_of_its_oxygens_on_Si": 0.25, "share_of_its_oxygens_on_Hf": 0.75}}, "Si_O_Si_bridges": 43, "oxygens_on_one_Si": 10, "O_O_bonds": 0}, "structure_from_the_learned_potentials": {"cell_angstrom": [10.5, 10.5, 30.0], "elements": "O O Si O O O O O O Si Si O Si Si Si O O O Si O O O Si O O O Si Si O O Si O O O Si O Si O O Si O O O O O Si O Si O Si Si O O Si Si Si O O O O O Si O O O O Si Si O O O O Hf O O Hf Hf O O Hf O O O Hf O O O O O O O O O Hf O O O Hf Hf O O Hf O Hf O O Hf O Hf O Hf O O O Hf O Hf Hf O O O O O Hf Hf O Hf Hf Hf Hf O O O O O O Hf O O O O Hf O O Sr O Ag Ag O Sr Ag Sr O O O O Ag Ag O O Sr Sr Ag Sr O", "tags": "011110111000001011111011111000010110111000100010011000110110111011010101211221211111222112112222112221111222212121111222221121121111112211222222111111111111111111111", "positions_angstrom": [[4.499, 5.243, 8.236], [1.863, 2.59, 10.029], [3.981, 2.046, 13.143], [3.956, 8.745, 14.454], [4.305, 7.603, 11.644], [5.368, 9.921, 8.066], [2.598, 2.746, 12.595], [7.454, 9.95, 12.12], [1.891, 7.111, 10.724], [0.792, 3.009, 8.886], [7.914, 2.068, 6.612], [8.447, 5.785, 8.745], [2.76, 0.124, 5.872], [0.438, 2.083, 6.102], [7.835, 6.769, 9.929], [2.792, 8.955, 5.458], [1.049, 4.585, 11.413], [7.968, 8.427, 9.833], [1.451, 6.062, 11.914], [0.248, 6.586, 12.833], [9.148, 0.43, 10.378], [0.823, 3.657, 5.717], [2.951, 8.343, 11.039], [6.046, 1.102, 10.067], [9.748, 8.754, 11.702], [7.864, 2.498, 11.415], [1.414, 3.015, 11.54], [3.788, 9.513, 8.259], [1.086, 4.467, 8.168], [6.609, 2.054, 5.607], [2.963, 7.455, 6.289], [8.549, 6.443, 11.372], [4.731, 3.863, 5.982], [5.27, 2.409, 12.192], [5.234, 5.112, 9.692], [4.02, 1.155, 5.453], [4.18, 6.056, 12.213], [2.276, 9.115, 12.28], [4.115, 5.151, 10.856], [8.201, 5.135, 7.288], [9.337, 1.757, 5.859], [6.716, 5.608, 6.719], [0.022, 2.209, 11.953], [8.079, 3.522, 7.316], [2.84, 0.066, 7.491], [6.01, 0.874, 8.481], [6.045, 3.722, 9.954], [5.057, 2.26, 6.139], [9.622, 5.495, 6.518], [9.307, 1.988, 10.83], [6.296, 2.456, 10.937], [3.342, 8.028, 7.766], [1.396, 0.926, 5.411], [5.08, 5.308, 6.707], [9.39, 7.372, 12.48], [7.503, 5.057, 17.148], [7.493, 1.018, 7.802], [6.174, 4.145, 16.945], [4.302, 2.51, 14.651], [1.676, 6.366, 6.306], [6.26, 6.36, 9.929], [2.833, 9.65, 13.713], [9.816, 2.927, 9.609], [4.261, 6.503, 5.908], [3.382, 9.366, 9.856], [5.22, 5.534, 13.284], [0.707, 5.04, 6.655], [8.512, 9.536, 10.965], [0.707, 1.94, 7.684], [2.718, 5.918, 12.919], [5.08, 1.998, 7.752], [3.719, 0.466, 13.219], [9.138, 4.782, 23.05], [5.68, 10.309, 20.872], [9.575, 0.912, 15.534], [3.887, 2.195, 24.155], [7.387, 2.196, 24.157], [7.388, 5.213, 18.832], [5.636, 6.144, 24.53], [2.129, 8.991, 19.264], [2.067, 10.27, 20.922], [8.901, 4.215, 17.046], [7.638, 7.922, 19.289], [9.134, 9.277, 19.031], [0.383, 8.919, 22.774], [9.14, 3.34, 24.579], [3.886, 8.918, 22.771], [5.694, 4.996, 20.866], [7.435, 2.624, 18.885], [3.891, 6.196, 22.571], [0.205, 5.168, 18.883], [9.144, 2.395, 20.795], [7.381, 8.917, 22.772], [9.131, 10.031, 23.057], [7.385, 6.198, 22.571], [9.132, 0.896, 24.529], [4.152, 5.131, 18.795], [0.566, 6.24, 20.513], [5.634, 10.034, 23.06], [7.391, 3.668, 22.763], [2.136, 3.338, 24.573], [0.427, 1.27, 20.383], [5.624, 2.358, 20.682], [5.601, 3.711, 19.07], [9.092, 5.287, 20.892], [0.387, 6.199, 22.57], [5.639, 4.784, 23.048], [5.636, 0.899, 24.536], [0.384, 7.441, 24.16], [7.66, 6.445, 16.413], [3.885, 7.442, 24.16], [3.85, 7.783, 18.868], [9.131, 8.586, 24.584], [4.264, 2.334, 18.545], [9.181, 3.782, 19.254], [2.185, 5.04, 20.89], [7.217, 6.384, 20.516], [0.385, 2.195, 24.153], [2.135, 6.142, 24.526], [3.889, 3.666, 22.761], [2.135, 0.896, 24.527], [0.383, 0.947, 22.57], [5.566, 7.539, 20.653], [7.363, 1.233, 20.472], [7.382, 7.442, 24.161], [9.143, 10.295, 20.852], [0.671, 10.314, 16.453], [2.135, 10.03, 23.055], [5.607, 9.038, 19.148], [3.878, 6.343, 20.384], [7.352, 10.451, 18.839], [9.488, 9.063, 17.046], [2.169, 2.256, 20.433], [1.841, 8.738, 17.203], [3.893, 0.947, 22.572], [2.135, 8.585, 24.582], [3.886, 1.23, 20.41], [0.037, 7.842, 19.38], [7.382, 0.948, 22.573], [0.387, 3.668, 22.759], [5.632, 8.589, 24.589], [2.139, 4.782, 23.048], [9.135, 6.144, 24.528], [5.638, 3.342, 24.574], [0.184, 3.095, 15.807], [5.52, 9.066, 17.147], [8.598, 0.293, 13.774], [8.175, 1.474, 17.082], [0.039, 2.487, 18.687], [10.434, 6.674, 16.935], [5.729, 9.15, 13.132], [3.748, 7.275, 16.484], [8.646, 7.639, 13.876], [1.674, 5.17, 16.297], [3.814, 10.275, 18.993], [1.587, 9.956, 14.674], [6.932, 6.511, 13.692], [3.109, 4.121, 15.326], [2.177, 7.522, 20.663], [1.739, 1.443, 16.67], [7.477, 8.713, 15.857], [4.071, 0.729, 16.656], [6.056, 4.018, 14.747], [2.179, 3.712, 18.454], [0.481, 10.4, 18.805]]}, "structure_after_r2SCAN": {"cell_angstrom": [10.5, 10.5, 30.0], "elements": "O O Si O O O O O O Si Si O Si Si Si O O O Si O O O Si O O O Si Si O O Si O O O Si O Si O O Si O O O O O Si O Si O Si Si O O Si Si Si O O O O O Si O O O O Si Si O O O O Hf O O Hf Hf O O Hf O O O Hf O O O O O O O O O Hf O O O Hf Hf O O Hf O Hf O O Hf O Hf O Hf O O O Hf O Hf Hf O O O O O Hf Hf O Hf Hf Hf Hf O O O O O O Hf O O O O Hf O O Sr O Ag Ag O Sr Ag Sr O O O O Ag Ag O O Sr Sr Ag Sr O", "tags": "011110111000001011111011111000010110111000100010011000110110111011010101211221211111222112112222112221111222212121111222221121121111112211222222111111111111111111111", "positions_angstrom": [[4.499, 5.243, 8.236], [1.873, 2.598, 10.014], [4.032, 2.113, 13.082], [4.048, 8.805, 14.346], [4.341, 7.639, 11.578], [5.368, 9.921, 8.066], [2.618, 2.771, 12.572], [7.564, 10.005, 12.094], [1.923, 7.132, 10.694], [0.792, 3.009, 8.886], [7.914, 2.068, 6.612], [8.447, 5.785, 8.745], [2.76, 0.124, 5.872], [0.438, 2.083, 6.102], [7.854, 6.799, 9.919], [2.792, 8.955, 5.458], [1.079, 4.602, 11.418], [7.98, 8.456, 9.803], [1.505, 6.084, 11.889], [0.297, 6.621, 12.792], [9.184, 0.462, 10.303], [0.823, 3.657, 5.717], [2.971, 8.37, 11.019], [6.053, 1.125, 10.06], [9.836, 8.775, 11.582], [7.888, 2.515, 11.384], [1.433, 3.028, 11.526], [3.788, 9.513, 8.259], [1.086, 4.467, 8.168], [6.609, 2.054, 5.607], [2.963, 7.455, 6.289], [8.579, 6.494, 11.359], [4.731, 3.863, 5.982], [5.296, 2.522, 12.128], [5.268, 5.131, 9.675], [4.02, 1.155, 5.453], [4.248, 6.101, 12.167], [2.318, 9.161, 12.251], [4.154, 5.159, 10.836], [8.201, 5.135, 7.288], [9.337, 1.757, 5.859], [6.716, 5.608, 6.719], [0.04, 2.219, 11.916], [8.079, 3.522, 7.316], [2.84, 0.066, 7.491], [6.01, 0.874, 8.481], [6.106, 3.752, 9.887], [5.057, 2.26, 6.139], [9.622, 5.495, 6.518], [9.326, 2.005, 10.8], [6.328, 2.498, 10.892], [3.342, 8.028, 7.766], [1.396, 0.926, 5.411], [5.08, 5.308, 6.707], [9.456, 7.441, 12.43], [7.636, 5.365, 17.024], [7.493, 1.018, 7.802], [6.331, 4.417, 16.838], [4.356, 2.602, 14.574], [1.676, 6.366, 6.306], [6.278, 6.389, 9.909], [2.934, 9.742, 13.643], [9.818, 2.961, 9.588], [4.261, 6.503, 5.908], [3.378, 9.402, 9.84], [5.347, 5.617, 13.182], [0.707, 5.04, 6.655], [8.576, 9.564, 10.91], [0.707, 1.94, 7.684], [2.786, 5.951, 12.877], [5.08, 1.998, 7.752], [3.841, 0.524, 13.098], [9.306, 5.142, 22.924], [5.854, 10.658, 20.746], [9.734, 1.2, 15.395], [4.054, 2.556, 24.03], [7.554, 2.557, 24.032], [7.537, 5.558, 18.693], [5.803, 6.505, 24.405], [2.275, 9.319, 19.171], [2.214, 10.622, 20.799], [9.06, 4.574, 16.916], [7.805, 8.262, 19.179], [9.29, 9.614, 18.917], [0.55, 9.279, 22.648], [9.307, 3.7, 24.454], [4.054, 9.278, 22.645], [5.863, 5.338, 20.739], [7.603, 2.974, 18.771], [4.058, 6.557, 22.446], [0.37, 5.523, 18.75], [9.314, 2.755, 20.672], [7.548, 9.277, 22.647], [9.299, 10.391, 22.931], [7.552, 6.558, 22.446], [9.3, 1.257, 24.404], [4.331, 5.49, 18.654], [0.726, 6.581, 20.394], [5.802, 10.395, 22.934], [7.559, 4.028, 22.638], [2.303, 3.698, 24.448], [0.586, 1.614, 20.254], [5.787, 2.706, 20.569], [5.757, 4.044, 18.962], [9.254, 5.63, 20.763], [0.554, 6.559, 22.445], [5.807, 5.145, 22.923], [5.803, 1.26, 24.411], [0.551, 7.802, 24.034], [7.709, 6.744, 16.26], [4.053, 7.803, 24.034], [4.004, 8.129, 18.783], [9.298, 8.946, 24.459], [4.416, 2.673, 18.438], [9.348, 4.129, 19.131], [2.353, 5.384, 20.757], [7.379, 6.719, 20.391], [0.552, 2.555, 24.028], [2.302, 6.503, 24.401], [4.056, 4.027, 22.636], [2.302, 1.256, 24.401], [0.55, 1.308, 22.445], [5.732, 7.877, 20.539], [7.532, 1.584, 20.352], [7.549, 7.802, 24.035], [9.305, 10.65, 20.724], [0.816, 10.585, 16.361], [2.302, 10.39, 22.929], [5.76, 9.369, 19.057], [4.039, 6.681, 20.271], [7.518, 10.803, 18.709], [9.632, 9.356, 16.929], [2.323, 2.598, 20.306], [1.987, 9.015, 17.118], [4.06, 1.308, 22.447], [2.302, 8.946, 24.457], [4.042, 1.577, 20.295], [0.19, 8.202, 19.308], [7.55, 1.308, 22.448], [0.554, 4.028, 22.634], [5.799, 8.949, 24.463], [2.306, 5.142, 22.923], [9.303, 6.505, 24.403], [5.805, 3.702, 24.449], [0.334, 3.371, 15.747], [5.66, 9.39, 17.052], [8.755, 0.474, 13.669], [8.299, 1.753, 16.944], [0.194, 2.832, 18.543], [10.595, 6.978, 16.793], [5.82, 9.182, 13.044], [3.881, 7.476, 16.461], [8.752, 7.794, 13.819], [1.89, 5.491, 16.196], [3.968, 10.609, 18.896], [1.711, 10.14, 14.588], [7.012, 6.636, 13.76], [3.253, 4.33, 15.206], [2.336, 7.86, 20.56], [1.882, 1.713, 16.543], [7.594, 9.027, 15.772], [4.212, 1.015, 16.599], [6.096, 4.119, 14.701], [2.347, 4.064, 18.348], [0.63, 10.739, 18.667]]}, "run_times": ["melt and quench of 2 cells with the learned potential PET-MAD, 64 runs (165 atoms): 2,866 to 7,043 s each on 4 vCPUs (AMD EPYC, Intel Xeon).", "r²SCAN relaxation, 124 runs (165 atoms): 115 to 1,288 s each on 16 vCPUs (AMD EPYC, Intel Xeon).", "HSE06 single point, 4 runs (165 atoms): 513 to 999 s each on 16 vCPUs (AMD EPYC, Intel Xeon)."]}